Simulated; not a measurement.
{"formula": "Sc4CoPd3", "space_group": "P4/mmm", "property": "Bader charges", "method": {"name": "r²SCAN, with Bader's analysis of the density", "program": "our DFT code", "known_error": "In our tests on over 100 crystals, our DFT code's and VASP's mean charges of an element differed by 0.01 e in the median, and by about 0.3 e at most, in perchlorates, where our DFT code's match a calculation with all the electrons."}, "notes": ["Sites are numbered by element in the order of the structure's list, and are given only where an element's atoms differ by 0.05 e or more.", "A Bader charge is not an oxidation state: in a salt it's usually smaller, and in an alloy it also counts how the atoms share the space.", "Our own script averages the atoms' charges, and gives any maximum of the density on a bond between two like atoms of a non-metal or metalloid to those atoms.", "Electrons between the atoms, as in an electride, count as an atom's unless the density has a maximum there.", "The remaining notes are on the crystal's structure and ground state.", "r²SCAN puts the magnetic metals Cr, Fe and Co too low in energy beside many of their compounds, so one that has been made can seem unstable, most of all where that element is among its competing phases.", "r²SCAN can give a metal moments that are too large, or that the real one lacks, and can choose the wrong order."], "structure": {"cell": {"a": 3.265, "c": 13.005}, "sites": [["Sc", "2g", 0, 0, 0.1166], ["Sc", "2g", 0, 0, 0.3723], ["Co", "1c", 0.5, 0.5, 0], ["Pd", "1d", 0.5, 0.5, 0.5], ["Pd", "2h", 0.5, 0.5, 0.2487]], "relaxed_in": "r²SCAN", "starting_structure": "a calculated one from the Alexandria database"}, "values": {"mean_charges_e": {"Sc": 1.55, "Co": -1.49, "Pd": -1.57}, "charges_of_unlike_sites_e": {"Sc1": 1.51, "Sc2": 1.6}, "mean_basin_volumes_Å3": {"Sc": 10.9, "Co": 21.6, "Pd": 24.5}}, "ground_state": {"method": "r²SCAN", "program": "our DFT code", "energy_above_hull_meV_per_atom": 7, "magnetic_order": "antiferromagnetic"}, "run_times": {"this_property": ["Our DFT code, r²SCAN single point with Bader charges (16 atoms, 324 k-points, spin-polarised): 45 s on 16 vCPUs (AMD EPYC)."]}}